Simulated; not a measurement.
{"formula": "Sr2CaWO6", "space_group": "I4/m", "property": "point defect", "of": {"defect": "O vacancy", "site": ["O", "4e", 0, 0, 0.2694]}, "method": {"name": "HSE06 supercell at one k-point, with the atoms held where r²SCAN left them after a search in PBEsol, and corrected for its size", "program": "VASP 6.6.1, with our DFT code for the band gap and the permittivities, and pydefect 0.10.1 for the correction", "known_error": "Seven anion vacancies' levels were 0.5 eV from measured ones on average."}, "notes": ["Only the nearest neighbours are listed, so longer bonds may be left out.", "In such a compound of W, HSE06's gap may be too wide as well as too narrow, and the levels' depths err with it.", "The remaining notes are on the crystal's structure and ground state.", "A real form can lie above another if it is made at high pressure or temperature. DFT can also misrank two forms, as r²SCAN puts rutile above anatase, and hcp Co above bcc.", "In a wide-gap oxide of Ti, V, Nb, Ta, Mo or W, the gap in r²SCAN is typically 0 to 15% below the measured edge of absorption, by our tests."], "caution": "Some of these results are doubtful; see the notes after them.", "structure": {"cell": {"a": 5.754, "c": 8.355}, "sites": [["Sr", "4d", 0, 0.5, 0.25], ["Ca", "2a", 0, 0, 0], ["W", "2b", 0, 0, 0.5], ["O", "4e", 0, 0, 0.2694], ["O", "8h", 0.2091, 0.3366, 0]], "relaxed_in": "r²SCAN", "starting_structure": "a calculated one from the Materials Project"}, "values": {"host_band_gap_eV": 4.53, "stable_charges": null, "transition_levels": [{"charges": "+2/+1", "above_valence_band_eV": null, "below_conduction_band_eV": null}, {"charges": "+1/0", "above_valence_band_eV": null, "below_conduction_band_eV": null}]}, "ground_state": {"method": "r²SCAN", "program": "our DFT code", "energy_above_hull_meV_per_atom": 17, "magnetic_order": "none"}, "notes_on_the_results": {"notes": ["The perfect crystal gains by a distortion that a defect or a carrier set off in another calculation, so it is probably unstable at 0 K, and these numbers are for the undistorted form.", "Charges from +2 to 0 were calculated, in a supercell of 60 atoms whose images lie 10.0 Å apart. There, at one mean-value k-point, away from Γ, VASP relaxed eight defect structures with PBEsol, and then, with r²SCAN, the best at each charge that the defect held. A relaxation stops, often at its first step in the second functional, once it is predicted to gain under 4 meV more in the first or 8 meV in the second, and that gain is counted. One that runs out of steps may have up to 50 meV left. The size correction (after Kumagai and Oba) uses a static permittivity of 18 to 32 by axis. Of two sites it is on the one that is lowest at a charge of +2, by 0.07 eV in PBEsol. Its other charges were started only there, and on another site its levels may differ.", "VASP then ran HSE06 on three of the defect's structures and on the perfect cell, with the atoms held. Those are the states that were stable in r²SCAN or might become so, and the hybrid hasn't tested any other charge. The valence-band top is the perfect cell's highest level, moved by r²SCAN's step from its k-point to the true top, and the gap of 4.5 eV is HSE06's by our DFT code. These values leave out spin–orbit coupling, which narrows the ground state's gap by 0.03 eV.", "As the Fermi level rises through the gap, the defect's charge seems to go from +2 to +1, then 0. (+2/+1) isn't settled: at a charge of +1, the study in r²SCAN, with self-interaction taken out, traps its electron, and the hybrid binds it less than that study does, and by under 0.6 eV if at all, on a structure from that study. Whatever that state's energy, the charges +2 and 0 cross 4.03 eV above the valence-band top and 0.50 eV below the conduction-band bottom. (+1/0) isn't settled: at a charge of +1, the study in r²SCAN, with self-interaction taken out, traps its electron, and the hybrid binds it less than that study does, and by under 0.6 eV if at all, on a structure from that study. The charge of 0 may not be stable at all, since the state at a charge of +1 may lie lower. No negative state was found to be stable in the gap.", "Counting from the valence-band top, the study from r²SCAN's energies, in the same gap, has (+2/+1) at 3.50 eV; (+1/0) unsettled at 4.53 eV. That study's energy at a charge of +1 isn't plain r²SCAN's, whose self-interaction tends to spread a carrier. The trapped electron's energy is taken from its orbital, as calculated in the same structure without that carrier.", "At a charge of +2, one O atom nearby moves 1.1 Å, to lie between two empty sites, and then has 1 W at 1.85 Å, while 4 other O atoms move 0.7 to 0.8 Å. At a charge of 0, its nearest W (at first 1.93 Å away) moves about 0.05 Å inwards, and its nearest Ca (at first 2.25 Å away) moves about 0.05 Å inwards.", "With self-interaction taken out, the study in r²SCAN traps an electron 1.03 eV from the conduction-band bottom, at a charge of +1. Methods can differ by half an eV or more on such a carrier, even on one structure.", "No run was made at a negative charge, since the search stops where PBEsol shows no level of the defect's own for more electrons, so such a state isn't ruled out.", "These further numbers aren't settled. A state at a charge of +1 isn't counted, since a carrier is bound less than in r²SCAN with its self-interaction taken out. If it is counted, then by HSE06's own states, at +2, +1 and 0, (+2/+1) lies 0.58 eV below the conduction-band bottom, and (+1/0) lies 0.41 eV below the conduction-band bottom.", "The remaining notes are on the crystal's structure and ground state.", "The crystal lies 17 meV per atom above another structure of this formula, a measured one (COD 2104688) in space group P2_1/c."]}, "run_times": {"this_property": ["Our DFT code, HSE06 single point with band energies (10 atoms, 4×4×4 k-mesh, bands at 3 k-points): 25 s on 16 vCPUs (AMD EPYC).", "Our DFT code, r²SCAN single point with band energies (10 atoms, 5×5×5 k-mesh, bands at 4 k-points): 8 s on 4 vCPUs (AMD EPYC).", "Our DFT code, r²SCAN DFPT Γ-point phonons, permittivity and Born charges with their ground state (10 atoms, 4×4×4 k-mesh, further k-points of its own for the field's response): 13 s on 16 vCPUs (AMD EPYC).", "pydefect, finite-size charge corrections, 12 runs: 2 to 3 s each on 4 vCPUs, summing to 26 s.", "Its runs, timed or not, include those on the perfect crystal, and the semilocal search for the defect's structures."]}}